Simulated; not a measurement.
{"formula": "Li2GeO3", "space_group": "Cmc2_1", "property": "the optical frequencies, with the atoms that move in each", "method": {"name": "lattice dynamics at Γ, starting from the crystal as relaxed in revPBE+D3", "program": "our DFT code", "run_in": "revPBE+D3", "as_run": ["Our DFT code calculated the vibrations at Γ by perturbation theory in revPBE+D3, for the relaxed crystal."], "in_general": "The harmonic frequencies at the zone centre of the primitive cell are calculated in the ground state's own method and magnetic order, for a metal or an insulator. They leave out the longitudinal shift, anharmonicity and the rest of the zone, so they can't show that a crystal is stable. Against 15 or more crystals' measurements, r²SCAN's and HSE06's highest frequency was typically 2 or 3% off, more if soft. Our DFT code gives the force constants, or VASP the forces on displaced atoms, from which our own scripts take them. The scripts impose the crystal's symmetry and the acoustic sum rule, and find the modes."}, "notes": ["Our DFT code calculated the vibrations at Γ by perturbation theory in revPBE+D3, for the relaxed crystal."], "values": {"lowest_optical_vibration_at_Γ_in_cm⁻¹": 148, "highest_vibration_at_Γ_without_the_longitudinal_shift_in_cm⁻¹": 784}, "structure": {"cell": {"a": 9.556, "b": 5.435, "c": 4.868}, "sites": [["Li", "8b", 0.1748, 0.1594, 0], ["Ge", "4a", 0, 0.3193, 0.4914], ["O", "4a", 0, 0.3603, 0.8668], ["O", "8b", 0.1552, 0.1793, 0.3957]], "relaxed_in": "revPBE+D3", "starting_structure": "a measured one from the Crystallography Open Database"}, "notes_on_the_results": {"notes": ["Optical vibrations at Γ in cm⁻¹, each with the element that has the largest share of its kinetic energy: 148 (62% Ge), 163 (53% Ge), 242 (73% Ge), 256 (89% O), 257 (42% O), 267 (87% O), 277 (55% O), 287 (61% O), 296 (76% O), 312 (64% O), 353 (64% Li), 375 (64% Li), 384 (54% O), 385 (73% Li), 388 (56% Li), 390 (71% O), 404 (61% O), 449 (74% Li), 466 (74% Li), 472 (80% Li), 480 (79% O), 496 (85% Li), 510 (91% Li), 512 (91% Li), 515 (73% Li), 519 (77% Li), 547 (81% O), 639 (94% O), 680 (89% O), 765 (96% O), 783 (91% O), 783 (79% O), 784 (79% O). In a polar crystal these are the transverse frequencies.", "Each element's frequency in cm⁻¹, if one of its atoms moved in every primitive cell, all in step, with the other atoms held, as a root mean square over sites and directions: Li 431, Ge 347 and O 500. The root mean square of all the frequencies at Γ, with the three acoustic ones as zero, is 455 cm⁻¹."]}, "run_times": {"this_calculation": ["Our DFT code, revPBE+D3 DFPT Γ-point phonons with their ground state (12 atoms, 96 k-points): 54 s on 16 vCPUs (Intel Xeon)."]}}